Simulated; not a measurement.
{"material": "amorphous Ga₇₄Al₂₆ oxide", "family": "amorphous oxide semiconductors", "design": {"base": "Ga", "second": "Al", "second_percent": 26, "third": null, "third_percent": 0, "fourth": null, "fourth_percent": 0}, "nominal_atomic_percent": {"Al": 10.4, "Ga": 29.6, "O": 60.0}, "method": "One cell of this glass, which learned potentials quenched from the melt and DFT then relaxed. One cell's values scatter about the glass's. Springs kept the hot anions from pairing. So fast a quench leaves more disorder than a real glass has, and the composition may really crystallise or unmix. VASP then calculated the cells in r²SCAN+rVV10 at one k-point, without spin. A cell counts as relaxed if no force is over 0.15 eV/Å. A learned potential proposes how the ions follow a strain or a field, and directions in which it slides are pinned. That can leave one cell's modulus a fifth too high. The moduli are Voigt's averages, an upper bound. Neighbours are counted within 1.32 times the cation's usual distance to its three nearest anions, and their means are over the cations. The mean bond length averages each kind of bond's median. The formation energy is from the elements' crystals and molecules, whose runs had their own cutoff and k-meshes, with no correction. The electrons' responses are plain r²SCAN's. The spectrum is of independent electrons on a finer mesh, with the empty bands raised by HSE06's shift. Tauc's line is fitted where α is 30,000 to 200,000 per cm, and no gap is given where it ends well below the cells' lowest transitions. The index is at 633 nm, from ε∞ in a finite field, with that spectrum's dispersion.", "check_against_measurements": {"summary": "Against measurements on dense films and bulk glasses of oxides and oxynitrides, this method's mean error, and its root-mean-square error in a change, were: density 1% low and 5% (45 cases); Young's modulus 18% low and 21% (29 cases); index 1% high and 3% (34 cases); dielectric constant κ 3% low and 37% (76 cases); Tauc gap 13% low and 23% (31 cases, and 1 with no value). Over amorphous materials of all sorts, they were 1% high and 2% for 50 bond lengths, and 1% high and 13% for 53 coordination numbers. No formation energy or thermal conductivity was compared.", "properties": {"density": {"bar": "met", "least_change_taken_as_resolved": "12%"}, "Young's modulus": {"bar": "missed, with an error in a change of 21% (23% among films), against a bar of 11% and 64% for predicting no change", "least_change_taken_as_resolved": "26%"}, "refractive index": {"bar": "missed, with an error in a change of 4.1% among films, against a bar of 3.5% and 19% for predicting no change", "least_change_taken_as_resolved": "7%"}, "dielectric constant κ": {"bar": "missed, with an error in a change of 37% (45% among films), against a bar of 15% and 90% for predicting no change", "least_change_taken_as_resolved": "57%"}, "mean bond length": {"bar": "missed, with an error in a change of 2.7% among films, against a bar of 2% and 22% for predicting no change", "least_change_taken_as_resolved": "4%"}, "mean coordination number": {"bar": "missed, with an error in a change of 13% (15% among films), against a bar of 10% and 69% for predicting no change", "least_change_taken_as_resolved": "17%"}}}, "atoms_in_the_cell": {"Al": 11, "Ga": 29, "O": 60}, "density_g_per_cm3": 4.775, "youngs_modulus_gpa": 140.75, "mean_coordination": 4.7, "mean_bond_length_angstrom": 1.877, "formation_energy_ev_per_atom": -2.356, "static_dielectric_constant": 10.189, "refractive_index": 1.832, "bulk_modulus_gpa": 119.553, "shear_modulus_gpa": 53.978, "electronic_dielectric_constant": 3.277, "hse06_gap_between_levels_at_gamma_ev": 3.745, "failures": [], "structure_from_the_learned_potential": {"cubic_cell_side_angstrom": 10.47, "positions_angstrom": {"Al": [[6.927, 1.902, 4.75], [1.636, 1.065, 9.821], [3.971, 6.702, 0.746], [3.786, 9.433, 0.717], [6.189, 9.97, 8.393], [1.476, 8.001, 2.347], [6.466, 4.805, 10.458], [8.356, 9.803, 6.022], [0.206, 8.236, 7.629], [2.831, 8.809, 8.599], [1.253, 0.593, 6.53]], "Ga": [[7.881, 8.044, 9.298], [0.051, 4.103, 3.275], [2.344, 8.099, 5.745], [2.496, 10.381, 3.759], [8.788, 8.723, 2.962], [7.104, 2.814, 8.435], [9.288, 0.392, 8.873], [10.049, 1.039, 1.389], [3.401, 4.3, 8.254], [9.419, 6.233, 1.236], [8.014, 3.091, 2.334], [6.431, 7.604, 1.567], [6.81, 0.539, 1.598], [5.656, 4.375, 6.18], [10.03, 1.055, 4.328], [8.523, 4.372, 5.635], [2.79, 5.69, 3.617], [7.061, 7.205, 4.786], [9.229, 5.506, 8.722], [5.111, 7.189, 7.398], [3.879, 2.298, 5.143], [1.116, 5.301, 6.146], [4.714, 2.073, 10.413], [5.079, 9.76, 5.84], [1.599, 6.348, 9.962], [0.046, 2.883, 7.542], [2.419, 2.724, 2.097], [4.091, 1.389, 7.765], [5.148, 4.067, 2.626]], "O": [[9.602, 9.748, 7.299], [4.313, 3.142, 6.945], [4.214, 5.652, 2.476], [2.873, 1.726, 3.619], [2.022, 7.37, 3.916], [2.156, 6.858, 1.215], [7.438, 7.004, 3.009], [2.726, 5.036, 5.298], [6.687, 4.195, 1.646], [0.783, 7.125, 6.349], [7.75, 9.901, 9.401], [10.454, 0.16, 10.258], [5.65, 6.268, 0.354], [9.263, 4.614, 2.049], [5.123, 0.378, 0.689], [2.876, 1.254, 6.327], [5.374, 1.081, 5.264], [5.892, 1.283, 8.615], [1.759, 4.346, 2.696], [7.059, 3.133, 6.546], [3.517, 9.358, 4.895], [4.42, 9.945, 7.724], [6.814, 9.907, 6.742], [8.319, 0.768, 5.028], [7.987, 3.316, 4.222], [0.959, 10.334, 4.826], [1.32, 1.905, 0.91], [9.571, 4.499, 7.228], [9.135, 7.285, 8.18], [10.177, 2.312, 2.976], [7.136, 5.616, 5.705], [2.354, 9.559, 2.088], [10.38, 5.606, 10.181], [9.796, 10.294, 2.786], [8.855, 2.12, 8.432], [8.285, 1.699, 1.027], [1.232, 7.873, 9.046], [5.585, 7.864, 5.663], [3.755, 8.051, 9.962], [7.346, 9.305, 1.894], [6.18, 8.11, 8.592], [4.128, 2.97, 1.497], [0.172, 1.99, 5.91], [1.655, 9.42, 7.192], [8.472, 8.487, 4.848], [10.217, 4.883, 4.873], [8.032, 7.12, 0.397], [2.755, 10.211, 9.862], [10.182, 7.632, 2.213], [7.747, 4.636, 9.268], [3.226, 2.221, 9.26], [1.555, 4.242, 7.668], [5.084, 3.656, 4.458], [3.343, 7.586, 7.269], [3.121, 5.339, 9.798], [0.901, 1.358, 8.223], [4.983, 5.39, 7.57], [4.694, 8.223, 1.74], [5.674, 3.458, 9.654], [6.596, 1.752, 2.953]]}}, "structure_relaxed_by_dft": {"cubic_cell_side_angstrom": 10.447, "positions_angstrom": {"Al": [[6.9, 1.912, 4.74], [1.632, 1.061, 9.793], [3.954, 6.675, 0.747], [3.774, 9.409, 0.714], [6.168, 9.952, 8.39], [1.465, 8.0, 2.342], [6.446, 4.813, 10.413], [8.334, 9.785, 6.013], [0.201, 8.223, 7.614], [2.823, 8.792, 8.578], [1.237, 0.59, 6.518]], "Ga": [[7.866, 8.038, 9.291], [0.054, 4.084, 3.272], [2.329, 8.092, 5.734], [2.49, 10.368, 3.755], [8.772, 8.686, 2.958], [7.083, 2.822, 8.413], [9.274, 0.397, 8.859], [10.042, 1.028, 1.386], [3.416, 4.264, 8.284], [9.41, 6.204, 1.23], [7.994, 3.086, 2.312], [6.405, 7.578, 1.571], [6.794, 0.532, 1.589], [5.64, 4.376, 6.167], [10.002, 1.042, 4.319], [8.514, 4.353, 5.622], [2.786, 5.69, 3.593], [7.058, 7.18, 4.789], [9.21, 5.505, 8.698], [5.094, 7.173, 7.4], [3.851, 2.321, 5.132], [1.13, 5.285, 6.139], [4.706, 2.059, 10.373], [5.081, 9.738, 5.822], [1.602, 6.335, 9.943], [0.055, 2.885, 7.539], [2.404, 2.732, 2.076], [4.075, 1.38, 7.734], [5.145, 4.048, 2.608]], "O": [[9.585, 9.736, 7.28], [4.307, 3.134, 6.926], [4.22, 5.644, 2.458], [2.849, 1.741, 3.609], [2.014, 7.371, 3.909], [2.151, 6.846, 1.229], [7.425, 6.967, 3.008], [2.74, 5.006, 5.274], [6.675, 4.192, 1.612], [0.77, 7.105, 6.341], [7.726, 9.896, 9.398], [10.445, 0.128, 10.239], [5.634, 6.27, 0.34], [9.245, 4.585, 2.036], [5.108, 0.361, 0.681], [2.852, 1.253, 6.307], [5.353, 1.089, 5.255], [5.871, 1.284, 8.612], [1.755, 4.358, 2.67], [7.046, 3.115, 6.516], [3.516, 9.343, 4.882], [4.405, 9.913, 7.707], [6.801, 9.896, 6.745], [8.283, 0.763, 5.008], [7.987, 3.301, 4.199], [0.952, 10.29, 4.828], [1.315, 1.915, 0.879], [9.559, 4.498, 7.209], [9.11, 7.285, 8.151], [10.203, 2.287, 2.963], [7.127, 5.6, 5.714], [2.34, 9.556, 2.073], [10.366, 5.571, 10.151], [9.781, 10.254, 2.78], [8.839, 2.128, 8.422], [8.272, 1.686, 1.016], [1.214, 7.868, 9.038], [5.573, 7.842, 5.657], [3.736, 8.025, 9.941], [7.321, 9.273, 1.9], [6.162, 8.102, 8.592], [4.121, 2.953, 1.483], [0.163, 1.988, 5.898], [1.654, 9.402, 7.18], [8.461, 8.466, 4.851], [10.206, 4.884, 4.86], [8.02, 7.088, 0.396], [2.764, 10.199, 9.829], [10.164, 7.604, 2.209], [7.722, 4.626, 9.227], [3.206, 2.234, 9.227], [1.567, 4.231, 7.671], [5.094, 3.653, 4.442], [3.321, 7.554, 7.258], [3.131, 5.319, 9.82], [0.894, 1.343, 8.206], [4.988, 5.372, 7.589], [4.67, 8.209, 1.749], [5.628, 3.479, 9.613], [6.56, 1.755, 2.941]]}}, "run_times": ["melt and quench on the learned potential PET-MAD-S 1.6 (with VASP's single points, to correct its pressure), 6 runs (100 atoms): 1,933 to 3,577 s each on 16 vCPUs (AMD EPYC, Intel Xeon).", "r²SCAN+rVV10 relaxation in VASP, 6 runs (100 atoms): 497 to 1,287 s each on 16 vCPUs (AMD EPYC, Intel Xeon).", "r²SCAN response to a field in VASP, 4 runs (100 atoms): 1,403 to 2,551 s each on 16 vCPUs (AMD EPYC, Intel Xeon).", "r²SCAN+rVV10 force constants in VASP, 4 runs (100 atoms): 975 to 3,119 s each on 16 vCPUs (AMD EPYC).", "r²SCAN+rVV10 elastic constants in VASP, 6 runs (100 atoms): 1,065 to 3,089 s each on 16 vCPUs (AMD EPYC, Intel Xeon).", "HSE06 levels in VASP, 4 runs (100 atoms): 212 to 297 s each on 16 vCPUs (AMD EPYC).", "r²SCAN optical spectrum in VASP, 4 runs (100 atoms): 1,276 to 2,328 s each on 16 vCPUs (AMD EPYC)."]}